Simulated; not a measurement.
{"formula": "ZnTiTeO6", "space_group": "P-31c", "property": "Seebeck coefficient against doping and temperature", "of": {"carriers": "holes"}, "method": {"name": "Boltzmann equation at a constant relaxation time, on HSE06's bands with spin–orbit coupling, as our own script fitted them to its levels and r²SCAN's", "program": "The DFT code and BoltzTraP2 26.3.1", "known_error": "In our only tests with gaps over 1 eV in r²SCAN, on three oxides and TiCoSb, whose gaps reach 2.2 eV, it fell short of all 14 measured coefficients, typically by a third. Our checks add no k-points between the lines that a note describes, so a value can occasionally be off by several times what they show, above all where many bands cross near an edge, as in a supercell."}, "notes": ["Each mass is that of one parabolic band with as many holes and the same conductivity or Seebeck coefficient.", "The values without an axis are for grains of all orientations side by side.", "While one sign of carrier conducts, the coefficient depends on how the relaxation time changes with energy, and not on its length. The second set of values has scattering in proportion to the density of states, which in doped crystals missed measurements by more, nearly always falling short, and sometimes had the wrong sign.", "Doping only moves the Fermi level in the static crystal's bands, which is crude at 10²¹ per cm³. Phonon drag and polarons are left out, and whether the crystal can be so doped or so heated isn't calculated.", "The remaining notes are on the crystal's structure and ground state.", "The gap in r²SCAN is typically 20 to 30% too narrow, by our tests."], "caution": "Some of these results are doubtful; see the notes after them.", "values": {"net_doping_per_cm3": [1e+18, 1e+19, 1e+20, 1e+21], "seebeck_coefficient_microvolt_per_K": {"300 K": [802, 604, 405, 209], "600 K": [856, 658, 460, 261], "900 K": [883, 684, 486, 287]}, "seebeck_coefficient_with_scattering_by_density_of_states_microvolt_per_K": {"300 K": [793, 595, 398, 212], "600 K": [862, 664, 466, 268], "900 K": [888, 690, 491, 292]}, "seebeck_coefficient_by_axis_microvolt_per_K": {"a": {"300 K": [810, 611, 413, 214], "600 K": [856, 658, 459, 260], "900 K": [880, 681, 483, 283]}, "c": {"300 K": [795, 597, 398, 203], "600 K": [857, 658, 460, 262], "900 K": [885, 687, 488, 290]}}, "conductivity_over_relaxation_time_1e18_per_ohm_m_s": {"300 K": [0.007, 0.07, 0.69, 6.5], "600 K": [0.0054, 0.054, 0.54, 5.3], "900 K": [0.0047, 0.047, 0.47, 4.6]}, "conductivity_over_relaxation_time_by_axis_1e18_per_ohm_m_s": {"a": {"300 K": [0.005, 0.05, 0.5, 4.8], "600 K": [0.004, 0.04, 0.4, 3.9], "900 K": [0.0035, 0.035, 0.34, 3.4]}, "c": {"300 K": [0.011, 0.11, 1.1, 9.9], "600 K": [0.0083, 0.083, 0.82, 8.0], "900 K": [0.0072, 0.072, 0.72, 7.1]}}, "fermi_level_below_the_valence_band_top_eV": {"300 K": [-0.19, -0.13, -0.07, -0.01], "600 K": [-0.42, -0.3, -0.18, -0.06], "900 K": [-0.67, -0.49, -0.31, -0.13]}, "conductivity_mass_in_electron_masses": {"300 K": [4.0, 4.0, 4.1, 4.3], "600 K": [5.2, 5.2, 5.2, 5.4], "900 K": [6.0, 6.0, 6.0, 6.1]}, "seebeck_mass_in_electron_masses": {"300 K": [11, 11, 11, 10], "600 K": [8.3, 8.3, 8.3, 8.0], "900 K": [6.8, 6.8, 6.8, 6.6]}, "highest_power_factor_over_relaxation_time_1e10_W_per_m_K2_s": {"300 K": 28, "600 K": 36, "900 K": 38}, "doping_at_that_power_factor_per_cm3": {"300 K": 1e+21, "600 K": 1e+21, "900 K": 1e+21}, "seebeck_coefficient_at_that_power_factor_microvolt_per_K": {"300 K": 209, "600 K": 261, "900 K": 287}, "gap_of_these_bands_eV": 4.12}, "structure": {"cell": {"a": 5.08, "c": 8.959}, "sites": [["Zn", "2b", 0, 0, 0], ["Ti", "2c", "1/3", "2/3", 0.25], ["Te", "2d", "2/3", "1/3", 0.25], ["O", "12i", 0.0056, 0.3578, 0.6334]], "relaxed_in": "r²SCAN", "starting_structure": "a calculated one from the Alexandria database"}, "ground_state": {"method": "r²SCAN", "program": "dft", "energy_above_hull_meV_per_atom": 44, "magnetic_order": "none"}, "notes_on_the_results": {"notes": ["The bands are r²SCAN's, corrected by a fit to HSE06's own levels at 38 k-points. Near the edges the fit misses a point that is left out of it by about 6 meV, on average.", "The bands have a gap of 4.12 eV, against a gap of 2.88 eV in r²SCAN with spin–orbit coupling.", "Within 0.3 eV of their top, the valence bands have maxima at a point near k = (0.3, 0, 0) (one valley), at L (3 valleys, 0.08 eV lower), at a point near k = (0.32, −0.15, 0.12) (6 valleys, 0.09 eV lower), at Γ (one valley, 0.15 eV lower) and further off at other points. Here k is in the reciprocal axes of the conventional cell. Valleys with a barrier of under 15 meV between them count as one. Where two bands cross, the interpolation can make the crossing look like a valley.", "The sums count the calculated bands' states within 1.2 eV of the band edges, with BoltzTraP2's limit on the Fermi function's argument (fd._FD_XMAX) set to 60. For the second set, our script finds the mean squared velocity at each energy in bins of 0.005 meV, on up to eight randomly shifted k-meshes.", "BoltzTraP2 interpolated the bands from 388 k-points that symmetry leaves distinct, and misses further points near the edges by about 2 meV. The crystal's lattice planes lie up to 9.0 Å apart, so each k-point near a band edge was put on a line of 20 across the zone, at right angles to those planes. As a check, the sums were repeated with lines of half as many, and with a Fourier series that is smoother from one line to the next, each time with other random shifts. That changes the given tables of Seebeck coefficients and conductivities by 4% or less, with a coefficient's size taken as at least 86 μV/K and at most 500.", "The highest power factor is sought among the dopings of 10¹⁷ to 10²¹ per cm³ that give the coefficient the carriers' own sign, and leave the Fermi level within 0.5 eV of the gap. At 300, 600 and 900 K it is still rising at one of those limits."]}, "run_times": {"this_property": ["r²SCAN+SOC single point with band energies, 4 runs (18 atoms, 48 k-points): from 14 s (bands at 8 k-points) to 56 s (bands at 88 k-points) on 16 vCPUs (Intel Xeon), summing to 1.8 min.", "Gaussian-process model of a hybrid's correction to the bands, 3 runs: 1 to 2 s each on 4 vCPUs (AMD EPYC), summing to 4 s.", "HSE06+SOC single point with band energies, 3 runs (18 atoms, 32 k-points, light settings): from 3.4 min (bands at 12 k-points) to 4.0 min (bands at 9 k-points) on 16 vCPUs (Intel Xeon), summing to 11 min.", "r²SCAN+SOC single point with band energies, 3 runs (18 atoms, 48 k-points): from 77 s (bands at 97 k-points) to 80 s (bands at 98 k-points) on 16 vCPUs (Intel Xeon), summing to 3.9 min.", "BoltzTraP2, band interpolation and Boltzmann transport, 3 runs (18 atoms, 18 bands): from 23 s (198 irreducible k-points) to 28 s (388 irreducible k-points) on 4 vCPUs (AMD EPYC), summing to 78 s.", "BoltzTraP2, band interpolation and search for valleys (18 atoms, 18 bands, 101 irreducible k-points): 2 s on 4 vCPUs (AMD EPYC).", "Together these used 4.7 vCPU-hours."]}}